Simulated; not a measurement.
{"formula": "YSc2", "space_group": "R-3m", "property": "plasma frequency and Fermi velocity", "method": {"name": "r²SCAN", "program": "The DFT code and BoltzTraP2 26.3.1", "known_error": "In our tests on 28 metals, its plasma frequencies missed the measured ones by 13% in the median and were mostly too high, most of all in the magnets Fe and FeSn, at 1.7 and 2.6 times the measured."}, "notes": ["BoltzTraP2 interpolated the bands from 264 irreducible k-points. The sums over the Fermi surface are at 300 K, without spin–orbit coupling. The plasma frequency is Drude's, unscreened. All electrons are taken to have one mean free path λ, which isn't calculated. Correlations that make electrons heavier are left out.", "These are the figures of the magnetic order that is given, and can change much with that order.", "The remaining notes are on the crystal's structure and ground state.", "r²SCAN can give a metal moments that are too large, or that the real one lacks, and can choose the wrong order."], "values": {"plasma_frequency_eV": 2.45, "rms_fermi_velocity_1e5_m_per_s": 2.8, "resistivity_times_mean_free_path_1e-16_ohm_m2": 23.3, "lowest_plasma_frequency_eV": 1.37, "highest_plasma_frequency_eV": 2.84, "resistivity_times_mean_free_path_along_best_axis_1e-16_ohm_m2": 17.4, "resistivity_times_mean_free_path_along_worst_axis_1e-16_ohm_m2": 71.4}, "structure": {"cell": {"a": 3.406, "c": 24.692}, "sites": [["Y", "3a", 0, 0, 0], ["Sc", "6c", 0, 0, 0.2197]], "relaxed_in": "r²SCAN", "starting_structure": "a calculated one, made by putting other elements into a structure from the Materials Project or the Crystallography Open Database and relaxing it with the learned potential PET-OMat"}, "ground_state": {"method": "r²SCAN", "program": "dft", "energy_above_hull_meV_per_atom": 59, "magnetic_order": "antiferromagnetic"}, "notes_on_the_results": {"notes": ["The plasma frequency is 2.84 eV in the ab plane and 1.37 along c, with a root mean square of 2.45. On their own k-mesh, these sums have 0.81 states per eV and atom at the Fermi level.", "The resistivity times λ is 17.4 × 10⁻¹⁶ Ω m² in the ab plane and 71.4 along c, with a harmonic mean of 23.3.", "The remaining notes are on the crystal's structure and ground state.", "Another structure of this formula, one from Alexandria in space group C2/m, lies 20 meV per atom below the crystal."]}, "run_times": {"this_property": ["r²SCAN single point with band energies, 3 runs (3 atoms, 3,200 k-points, spin-polarised): from 17 s (bands at 264 k-points) to 20 s (bands at 320 k-points) on 16 vCPUs (AMD EPYC), summing to 56 s.", "BoltzTraP2, band interpolation and Boltzmann transport, 2 runs (3 atoms): 5 s (6 bands, 111 irreducible k-points) and 6 s (8 bands, 264 irreducible k-points) on 4 vCPUs (AMD EPYC).", "Together these used 16 vCPU-minutes."]}}